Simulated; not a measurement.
{"formula": "La10Ga3Sb3", "space_group": "P-62m", "property": "Mössbauer parameters", "of": {"nucleus": "121Sb"}, "method": {"name": "r²SCAN", "program": "dft", "known_error": "In our tests its isomer shifts missed 16 measured ones by 0.5 mm/s on average, and its quadrupole couplings missed 83 measured ones of various elements, three of them Sb's, by 10% in the median."}, "notes": ["The parameters are for atoms at rest. Velocities are for the γ ray of 37.13 keV. The coupling is eQVzz, for the ground level's tabulated quadrupole moment Q of −543 mb (Stone, IAEA, INDC(NDS)-0833, 2021).", "The hyperfine field rests on the calculated magnetic order, leaves out its orbital and dipolar parts, and isn't given as a value. At Sb in Pd₂MnSb it was 15% too large (Phys. Rev. C 13, OSTI 7362589).", "The isomer shift is against InSb, from the density at the nucleus by a straight line that is fitted to the measured shifts of 16 sites. In our tests that line put InSb itself at +0.47 mm/s, and not at zero. How well it ranks similar crystals hasn't been tested.", "Spin–orbit coupling is left out, which can move the gradients at and beside Sb. In our tests it moved some heavy elements' by next to nothing, and Bi's in Bi₂Se₃ by over half.", "The gradients are those of the magnetic state, whose order, uneven filling of the orbitals or slight distortion can give a site a gradient or an asymmetry that the structure's symmetry forbids.", "The remaining notes are on the crystal's structure and ground state.", "r²SCAN can give a metal moments that are too large, or that the real one lacks, and can choose the wrong order."], "caution": "The crystal's structure or ground state is in some doubt; see the notes after the results.", "structure": {"cell": {"a": 9.432, "c": 6.817}, "sites": [["La", "3f", 0.2664, 0, 0], ["La", "3g", 0.74, 0, 0.5], ["La", "4h", "1/3", "2/3", 0.2491], ["Ga", "3f", 0.6205, 0, 0], ["Sb", "3g", 0.3846, 0, 0.5]], "relaxed_in": "r²SCAN", "starting_structure": "a calculated one from the Alexandria database"}, "values": {"sites": {"Sb": {"isomer_shift_mm_per_s": 1.26, "quadrupole_coupling_mm_per_s": -3.33, "Vzz_1e21_V_per_m2": 7.59, "asymmetry": 0.31, "Vzz_axis": "along c", "contact_hyperfine_field_T": null}}}, "ground_state": {"method": "r²SCAN", "program": "dft", "energy_above_hull_meV_per_atom": 59, "magnetic_order": "ferromagnetic", "kind_of_order_is_decided_in_this_method": false}, "notes_on_the_results": {"notes": ["At Sb the calculation gives a contact hyperfine field of −5.3 T, counted as positive along the crystal's net spin moment.", "By Löwdin's projections, Sb's valence shell holds 1.51 s and 3.76 p electrons, of which the p orbital along the axis of Vzz holds 1.24 electrons, and the two across it 1.26 each on average. These counts move charge from anions to cations, so they compare only between sites with like neighbours, and to about 0.03 electron. In our tests an imbalance of under 0.2 electron followed the gradient poorly. In a few test crystals an s electron was worth about −19 mm/s of shift, and a p electron +1.", "The remaining notes are on the crystal's structure and ground state.", "The magnetic order is undecided, since the lowest states are too close to rank with confidence."]}, "run_times": {"this_property": ["r²SCAN single point with electric field gradients, 2 runs (16 atoms, spin-polarised): 2.3 min (216 k-points) and 4.2 min (490 k-points) on 16 vCPUs (Intel Xeon).", "r²SCAN single point (16 atoms, 216 k-points, spin-polarised): 2.7 min on 16 vCPUs (Intel Xeon).", "Together these used 2.5 vCPU-hours."]}}